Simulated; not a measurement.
{"title": "First ligand exchange, on Si₀.₅Ge₀.₅(100), with OH on each dimer's Si and H on its Ge, on alternate sides of the row: Hf(NMe₂)₄ binds at O–H and loses NMe₂ as HNMe₂", "sort": "first ligand exchange", "process": "Steps of this sort occur in a precursor's half-cycle of atomic layer deposition. These molecules and this surface are one of many combinations that were calculated for comparison, and need not be a working process.", "equation": "O–H* + Hf(NMe₂)₄ → O–Hf(NMe₂)₃* + HNMe₂", "notation": "A star marks what is bound to the surface. NMe₂ is dimethylamido.", "surface": "Si₀.₅Ge₀.₅(100), with OH on each dimer's Si and H on its Ge, on alternate sides of the row", "molecules": ["Hf(NMe₂)₄, tetrakis(dimethylamido)hafnium (TDMAH)", "HNMe₂, dimethylamine"], "series": [{"series": "on several surfaces: Hf(NMe₂)₄ binds at X–H and loses NMe₂ as HNMe₂", "what_changes": "the surface", "here": "Si₀.₅Ge₀.₅(100), with OH on each dimer's Si and H on its Ge, on alternate sides of the row"}, {"series": "on Si₀.₅Ge₀.₅(100), with OH on each dimer's Si and H on its Ge, on alternate sides of the row: M(NMe₂)₄ binds at O–H and loses NMe₂ as HNMe₂", "what_changes": "the central atom M", "here": "Hf"}, {"series": "on Si₀.₅Ge₀.₅(100), with OH on each dimer's Si and H on its Ge, on alternate sides of the row: HfL₄ binds at O–H and loses L as HL", "what_changes": "the ligand L", "here": "NMe₂"}], "method": {"slab": "The slab was cut from the bulk crystal, with 7 atomic layers and an H-capped back. The lowest 2 layers and their H are held. The best arrangements from annealing with the learned potential PET-MAD-S were at most 0.01 eV lower in DFT. The cell has r²SCAN+rVV10's own lattice constants. The alloy is one random arrangement, with each layer half Ge and every dimer Si–Ge, whereas Ge gathers at a real face. For this record DFT relaxed all but the 32 held atoms of the slab's 84 (Ge₂₈Si₂₈H₂₄O₄), in a periodic cell of 11.07 by 11.07 Å at 90° (1.22 nm²) that is 32.5 Å high.", "dft": "Plane-wave PAW DFT in our DFT code, with a cutoff of 540 eV (around which the plane waves fade out), a 2×2 mesh of k-points shifted from Γ by 0.5 and 0.5 of a step, Gaussian smearing of 0.01 eV and a dipole correction. Each gas is one molecule in a box, at the same cutoff. Structures were converged on r²SCAN+rVV10's own forces, to 0.03 eV/Å unless a doubt says otherwise, by our optimiser, in which a learned potential only chooses the next point. Each energy is then a single point with a search for lower electronic states, magnetic ones included. The values in HSE06-D3(BJ), rev-vdW-DF2, RPBE and ωB97M-V are such single points on r²SCAN+rVV10's structures, and not those methods' own minima or saddles. RPBE has no dispersion term, so can put a state that dispersion binds, as it does a large adsorbed molecule, far too high.", "search": "Paths were searched with the potential PET-MAD (PET-MAD-S 1.6, learned from r²SCAN without spin), with D3(BJ) added. From 2 choices of reacting atoms it relaxed 224 poses with the bonds half made, tried to climb from 33 of them to saddles, and drove the bonds from 20 other starts, and found 18 paths, repeats included. A second learned potential made 153 further searches for saddles and relaxed 200 poses of the adsorbed gas. The path that is given began as the second potential's proposal. 3 of the lowest paths were then tried in DFT. The record gives one that runs downhill from the gas if there is one, and otherwise the lowest, preferring those without side reactions. A lower path, or another reaction altogether, may exist. Any barrier between the gas and the path's start wasn't searched for in DFT.", "zero_point_terms": "They are harmonic, from the vibrations of 16 atoms at and around the reacting bonds, with all the others held. Each is for r²SCAN+rVV10's own states, and needn't suit a method whose value is between others. None is given for a value whose free molecule isn't wholly among those atoms.", "warnings": "The optimiser's points go through the program's interface for dynamics, which can warn of a trajectory's energy whenever the search jumps to an unrelated structure. A real change of electronic state at a given structure shows against its single point, and is then listed as a doubt."}, "known_errors": ["This sort of step missed our check against measurements. Against 4 measured apparent activation energies, of silanes with silica's OH and of water with Al–CH₃, with zero-point terms added, r²SCAN+rVV10 was off by 0.27 eV on average (31% of their mean size), and too low in 2. On the same structures the error was 0.26 eV (30%) in HSE06-D3(BJ), 0.28 eV (33%) in rev-vdW-DF2, 0.48 eV (56%) in RPBE. Of 5 differences over 0.3 eV between those cases, r²SCAN+rVV10 had the right sign in 3, and was off by 0.45 eV (55%) on average. One reference was measured in supercritical CO₂, and one is our slope through two measured rates. No barrier of a metal precursor, or on a nitride, was checked. As a rough test of energies, one molecule's ligand exchanges in r²SCAN+rVV10 released this share of a whole cycle's measured heat, which includes the film's condensation: 72% for Al₂O₃.", "In 97 random steps of this kind, searched with one potential, a second search with twice the tries found a path more than 0.1 eV lower, or one with no barrier, in 16, where barriers averaged 0.9 eV. Three slower ones hadn't ended, and neither search can find a mechanism that wasn't among its routes.", "On our structures, mostly of non-metals, VASP's single points repeated 133 of r²SCAN+rVV10's barriers to 0.008 eV on average (1% of their mean size), and 159 reaction energies to 0.012 eV (1%). A finer k-mesh moved such values by under 0.01 eV on average (under 1%), and by 0.17 eV at most.", "Energies are electronic ones, extrapolated to no smearing, with no zero-point, thermal or entropy terms and no spin–orbit coupling. They hold for this slab and coverage, and the slab's size wasn't varied for this case."], "reacting_bonds": {"site_and_mechanism": "at an OH bonded to one Si, with that group's own hydrogen", "bonds_to_form": ["H80–N87", "Hf85–O79"], "bonds_to_break": ["O79–H80"], "bonds_free_to_break_or_stay": ["Hf85–N87"]}, "outcome": "No barrier was found along this path. DFT followed it downhill to the reacted state. It starts 0.52 eV below the reactants apart, with the gas's nearest atom 2.3 Å from one of the surface's. The path's largest rise is from the path's end to the products apart.", "values": [{"quantity": "barrier from the path's start to its end", "definition": "No saddle was found, in r²SCAN+rVV10. The other methods didn't test that.", "eV": {"r²SCAN+rVV10": 0.0}}, {"quantity": "largest rise", "definition": "Each method's own largest rise from one state to a later one, between the reactants and the products, among the states that it calculated. In r²SCAN+rVV10 it's from the path's end to the products apart.", "eV": {"r²SCAN+rVV10": 0.94, "HSE06-D3(BJ)": 0.86, "rev-vdW-DF2": 0.81, "RPBE": 0.0, "ωB97M-V": 1.01}, "agreement": "The slab's 4 methods with dispersion span 0.20 eV, or 21% of r²SCAN+rVV10's value.", "zero_point_term_to_add_eV": {"r²SCAN+rVV10": -0.08}}, {"quantity": "reaction energy", "definition": "The energy of the products apart less that of the reactants apart. It's negative where the step releases energy. The surface after was relaxed from this path's end, and may not be in its lowest form.", "eV": {"r²SCAN+rVV10": -1.52, "HSE06-D3(BJ)": -1.65, "rev-vdW-DF2": -1.42, "RPBE": -0.77, "ωB97M-V": -1.59}, "agreement": "The slab's 4 methods with dispersion agree on the sign, and span 0.23 eV, or 15% of r²SCAN+rVV10's value. RPBE, without dispersion, has the same sign as r²SCAN+rVV10."}, {"quantity": "reaction energy before anything leaves", "definition": "The energy of the path's end less that of the reactants apart.", "eV": {"r²SCAN+rVV10": -2.46, "HSE06-D3(BJ)": -2.51, "rev-vdW-DF2": -2.24, "RPBE": -0.56, "ωB97M-V": -2.59}, "agreement": "The slab's 4 methods with dispersion agree on the sign, and span 0.35 eV, or 14% of r²SCAN+rVV10's value. RPBE, without dispersion, has the same sign as r²SCAN+rVV10."}, {"quantity": "desorption energy of what leaves", "definition": "The energy of the products apart less that of the path's end. It includes the surface's relaxation afterwards, and no barrier to it was searched for.", "eV": {"r²SCAN+rVV10": 0.94, "HSE06-D3(BJ)": 0.86, "rev-vdW-DF2": 0.81, "RPBE": -0.21, "ωB97M-V": 1.01}, "agreement": "The slab's 4 methods with dispersion agree on the sign, and span 0.20 eV, or 21% of r²SCAN+rVV10's value. RPBE, without dispersion, has the opposite sign to r²SCAN+rVV10.", "zero_point_term_to_add_eV": {"r²SCAN+rVV10": -0.08}}], "notes": ["A separate search over sites and conformers found no product of this equation alone that lies more than 0.05 eV below this path's."], "states": {"about": "All of these are r²SCAN+rVV10's, unless a key names another method. An atom's number is its place in the cell, and a bonded neighbour is any atom within about 1.3 times the sum of the covalent radii, which at a saddle can be a mere contact. Energies count from the surface before the step, with any arriving gas far away. Stiff vibrations are the harmonic ones above 1300 cm⁻¹, of the atoms around the reacting bonds alone. Bader's charges are left out where their basins were doubtful, and on a slab with covalent bonds between like atoms, where their signs can mislead. Löwdin's are on another scale, and are too positive by the electrons that their orbitals miss, as their mean shows. A slab's gap and edges are those of the whole thin slab at its k-points, surface states and underside included, so they aren't the material's own. Those points omit Γ, so they can overstate even the slab's gap, and serve only to compare states. Where a molecule has no bound empty level, its LUMO is a state of its box. The dipole is the whole cell's, and is positive where its positive end is on top.", "in_order": [{"state": "the surface before the step", "is": "a minimum", "lengths_Å": {"O79–H80": 0.96}, "stiff_vibrations_per_cm": [3835], "bonded_neighbours_Å": {"O79": "H80 0.96, Si53 1.66", "H80": "O79 0.96"}, "loewdin_charges_e": {"O79": -0.74, "H80": 0.43, "mean of all atoms": 0.04}, "gap_eV": {"r²SCAN+rVV10": 1.48, "HSE06-D3(BJ)": 1.89}, "band_edges_from_the_vacuum_eV": {"r²SCAN+rVV10": {"highest_filled": -4.72, "lowest_empty": -3.24}, "HSE06-D3(BJ)": {"highest_filled": -4.98, "lowest_empty": -3.09}}, "dipole_e_Å": 0.23}, {"state": "the arriving gas", "is": "a molecule of HfC₈H₂₄N₄", "lengths_Å": {"Hf85–N87": 2.03}, "bonded_neighbours_Å": {"Hf85": "N87 2.03, N105 2.03, N114 2.04, N96 2.04", "N87": "C88 1.44, C86 1.45, Hf85 2.03"}, "loewdin_charges_e": {"Hf85": 1.31, "N87": -0.43, "mean of all atoms": 0.04}, "homo_lumo_gap_eV": {"r²SCAN+rVV10": 4.44, "HSE06-D3(BJ)": 4.79}}, {"state": "the path's start", "is": "no minimum, but the point from which DFT's free relaxation began, as the potential's search placed it", "energy_eV": -0.52, "lengths_Å": {"H80–N87": 2.65, "Hf85–O79": 4.22, "O79–H80": 0.97, "Hf85–N87": 2.04}}, {"state": "the path's end", "is": "a minimum", "energy_eV": -2.46, "lengths_Å": {"H80–N87": 1.02, "Hf85–O79": 1.99, "O79–H80": 2.53, "Hf85–N87": 2.52}, "bonded_neighbours_Å": {"O79": "Si53 1.61, Hf85 1.99", "H80": "N87 1.02", "Hf85": "O79 1.99, N96 2.03, N105 2.04, N114 2.07, N87 2.52", "N87": "H80 1.02, C86 1.47, C88 1.47, Hf85 2.52"}, "loewdin_charges_e": {"O79": -0.76, "H80": 0.31, "Hf85": 1.37, "N87": -0.36, "mean of all atoms": 0.03}, "gap_eV": {"r²SCAN+rVV10": 1.45, "HSE06-D3(BJ)": 1.89}, "dipole_e_Å": 0.49}, {"state": "the surface after the step", "is": "a minimum", "lengths_Å": {"Hf85–O79": 1.98}, "bonded_neighbours_Å": {"O79": "Si53 1.62, Hf85 1.98", "Hf85": "O79 1.98, N114 2.01, N96 2.02, N105 2.02"}, "loewdin_charges_e": {"O79": -0.77, "Hf85": 1.35, "mean of all atoms": 0.03}, "gap_eV": {"r²SCAN+rVV10": 1.48, "HSE06-D3(BJ)": 1.89}, "band_edges_from_the_vacuum_eV": {"r²SCAN+rVV10": {"highest_filled": -4.48, "lowest_empty": -3.0}, "HSE06-D3(BJ)": {"highest_filled": -4.75, "lowest_empty": -2.86}}, "dipole_e_Å": 0.38}, {"state": "the leaving gas", "is": "a molecule of C₂H₇N", "lengths_Å": {"H80–N87": 1.01}, "bonded_neighbours_Å": {"H80": "N87 1.01", "N87": "H80 1.01, C88 1.45, C86 1.45"}, "loewdin_charges_e": {"H80": 0.31, "N87": -0.41, "mean of all atoms": 0.04}, "homo_lumo_gap_eV": {"r²SCAN+rVV10": 5.14, "HSE06-D3(BJ)": 5.58}}]}, "structures": {"about": "Positions in Å of the reacting groups and the atoms that hold them, with the vacuum along +z. The slab is periodic in its plane, so two bonded atoms may be printed a cell apart. The minima and saddles are r²SCAN+rVV10's.", "the path's start": "Si53 10.52 6.05 15.23; O79 10.84 5.53 16.77; H80 10.74 6.13 17.53; Hf85 11.96 5.63 20.83; C86 9.34 6.84 20.56; N87 10.68 7.00 20.03; C88 10.91 8.34 19.52; H89 9.09 7.62 21.30; H90 8.57 6.88 19.78; H91 9.23 5.87 21.07; H92 10.19 8.62 18.74; H93 11.91 8.42 19.11; H94 10.80 9.09 20.32; C95 12.14 5.00 23.93; N96 12.10 5.95 22.84; C97 12.17 7.32 23.31; H98 11.31 5.16 24.63; H99 12.07 3.98 23.56; H100 13.07 5.09 24.51; H101 12.12 8.02 22.48; H102 13.10 7.51 23.86; H103 11.33 7.56 23.99; C104 10.26 3.14 19.77; N105 11.40 3.71 20.43; C106 12.38 2.71 20.80; H107 9.54 3.92 19.48; H108 9.73 2.42 20.41; H109 10.54 2.61 18.84; H110 13.26 3.18 21.26; H111 11.98 1.99 21.52; H112 12.74 2.14 19.92; C113 14.08 5.51 18.71; N114 13.78 6.03 20.03; C115 14.90 6.76 20.59; H116 14.97 4.86 18.71; H117 13.24 4.92 18.32; H118 14.26 6.32 17.99; H119 14.66 7.13 21.59; H120 15.80 6.13 20.68; H121 15.17 7.63 19.97", "the path's end": "Si53 10.48 6.06 15.18; O79 10.69 5.62 16.71; H80 8.47 5.07 17.81; Hf85 11.23 5.59 18.63; C86 8.25 4.13 19.58; N87 8.74 5.25 18.77; C88 8.05 6.49 19.18; H89 8.60 4.25 20.61; H90 7.16 4.07 19.57; H91 8.66 3.19 19.20; H92 6.97 6.38 19.11; H93 8.37 7.32 18.54; H94 8.33 6.73 20.21; C95 10.93 7.03 21.45; N96 11.01 7.08 20.01; C97 10.94 8.43 19.49; H98 10.00 7.48 21.82; H99 10.97 6.00 21.80; H100 11.76 7.58 21.92; H101 11.01 8.43 18.39; H102 11.76 9.05 19.86; H103 9.99 8.93 19.76; C104 11.19 2.46 18.85; N105 11.53 3.74 19.43; C106 12.54 3.61 20.46; H107 10.52 2.58 17.99; H108 10.70 1.78 19.57; H109 12.10 1.94 18.50; H110 12.84 4.59 20.83; H111 12.18 3.03 21.32; H112 13.45 3.11 20.08; C113 13.85 5.42 17.11; N114 13.20 6.09 18.21; C115 14.16 6.82 19.00; H116 14.62 4.71 17.44; H117 13.13 4.86 16.50; H118 14.33 6.15 16.43; H119 13.67 7.35 19.82; H120 14.93 6.15 19.44; H121 14.70 7.56 18.39"}, "run_times": ["search for the step's paths with the learned potential PET-MAD and D3(BJ) (121 atoms): 6,061 s on 16 vCPUs (AMD EPYC).", "first guesses at the step's saddles with the learned potential PET-MAD and D3(BJ) (121 atoms): 274 s on 16 vCPUs (Intel Xeon).", "searches for saddles and their ends with a learned potential, and not DFT, 3 runs (121 atoms): 29 to 250 s each on one shared H100.", "turning groups about their bonds, with no energies: 4 s on 4 vCPUs (AMD EPYC).", "relaxations with a learned potential, and not DFT, 2 runs (111 to 121 atoms): 22 to 54 s each on one shared H100.", "checks of the proposed structures with the learned potential PET-MAD and D3(BJ), 2 runs (121 atoms): 79 to 651 s each on 8 vCPUs (AMD EPYC).", "r²SCAN+rVV10 relaxation in our DFT code, with the learned potential PET-MAD choosing the steps, 11 runs (84 to 121 atoms): 51 to 661 s each on 16 vCPUs (AMD EPYC, Intel Xeon).", "r²SCAN+rVV10 single point in our DFT code, with a search for lower electronic states, 13 runs (84 to 121 atoms): 121 to 342 s each on 16 vCPUs (AMD EPYC, Intel Xeon).", "r²SCAN+rVV10 relaxation of a molecule in our DFT code, with the learned potential PET-MAD choosing the steps (37 atoms): 97 s on 16 vCPUs (AMD EPYC).", "r²SCAN+rVV10 single point of a molecule in our DFT code, with a search for lower electronic states (37 atoms): 53 s on 16 vCPUs (AMD EPYC).", "r²SCAN+rVV10 search for saddles and their ends in our DFT code, with the learned potential PET-MAD choosing the steps (121 atoms): 10,384 s on 16 vCPUs (AMD EPYC).", "search for the lowest product with the learned potential PET-MAD and D3(BJ) (121 atoms): 548 s on 16 vCPUs (AMD EPYC).", "r²SCAN+rVV10 relaxation of a molecule in our DFT code, with the learned potential PET-MAD choosing the steps, 2 runs (10 atoms): 21 to 31 s each on 8 vCPUs (AMD EPYC).", "r²SCAN+rVV10 single point of a molecule in our DFT code, with a search for lower electronic states, 2 runs (10 atoms): 19 to 26 s each on 8 vCPUs (AMD EPYC).", "rev-vdW-DF2 single point of a molecule in our DFT code, with a search for lower electronic states (37 atoms): 39 s on 16 vCPUs (AMD EPYC).", "RPBE single point of a molecule in our DFT code, with a search for lower electronic states (37 atoms): 22 s on 16 vCPUs (AMD EPYC).", "HSE06-D3(BJ) single point of a molecule in our DFT code, with a search for lower electronic states (37 atoms): 14 s on one H200.", "ωB97M-V single point of a molecule in our DFT code, with a search for lower electronic states (37 atoms): 29 s on one H200.", "rev-vdW-DF2 single point of a molecule in our DFT code, with a search for lower electronic states (10 atoms): 13 s on 8 vCPUs (AMD EPYC).", "RPBE single point of a molecule in our DFT code, with a search for lower electronic states (10 atoms): 8 s on 8 vCPUs (AMD EPYC).", "HSE06-D3(BJ) single point of a molecule in our DFT code, with a search for lower electronic states (10 atoms): 26 s on 8 vCPUs (AMD EPYC).", "ωB97M-V single point of a molecule in our DFT code, with a search for lower electronic states (10 atoms): 39 s on 8 vCPUs (AMD EPYC).", "rev-vdW-DF2 single point in our DFT code, with a search for lower electronic states (84 atoms): 106 s on 16 vCPUs (AMD EPYC).", "RPBE single point in our DFT code, with a search for lower electronic states (84 atoms): 78 s on 16 vCPUs (Intel Xeon).", "HSE06-D3(BJ) single point in our DFT code, with a search for lower electronic states (84 atoms): 17 s on one H200.", "ωB97M-V single point in our DFT code, with a search for lower electronic states (84 atoms): 53 s on one H200.", "rev-vdW-DF2 single points on 2 structures in our DFT code, with a search for lower electronic states (121 atoms): 223 s on 16 vCPUs (AMD EPYC).", "RPBE single points on 2 structures in our DFT code, with a search for lower electronic states (121 atoms): 204 s on 16 vCPUs (AMD EPYC).", "HSE06-D3(BJ) single points on 2 structures in our DFT code, with a search for lower electronic states (121 atoms): 44 s on one H200.", "ωB97M-V single points on 2 structures in our DFT code, with a search for lower electronic states (121 atoms): 134 s on one H100.", "r²SCAN+rVV10 force constants by finite differences in our DFT code, 4 runs (37 to 121 atoms): 376 to 1,954 s each on 16 vCPUs (AMD EPYC).", "r²SCAN+rVV10 force constants by finite differences in our DFT code (10 atoms): 161 s on 8 vCPUs (AMD EPYC)."]}